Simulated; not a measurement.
{"formula": "Co2TiSi", "space_group": "Fm-3m", "property": "relaxed structure and ground state", "method": {"name": "HSEsol", "program": "dft", "in_general": "The crystal is relaxed with density functional theory in a plane-wave PAW code, using HSEsol, a hybrid of PBEsol with a quarter of exact exchange at short range, with spin. DFT starts from a learned potential's guess (PET-MAD or PET-OMat) where that lies near the starting structure, and from the starting structure too where the guess goes far. A few collinear magnetic orders are tried wherever a moment survives, and the relaxation keeps the starting symmetry unless such an order lowers it. All this is at 0 K, for perfectly ordered crystals, without zero-point energy, spin–orbit coupling, a Hubbard U or long-range dispersion forces. Here r²SCAN relaxes each crystal first and searches its magnetic orders. HSEsol then relaxes it again on a coarser k-mesh, and its energy is corrected to the usual mesh by the change that r²SCAN shows between the two. In HSE06, where we tested it, that leaves an error of about 2 meV per atom in an insulator, and up to 20 in a metal. Where both functionals give a crystal no moments and a gap of over 0.15 eV, and r²SCAN shows that the coarser mesh displaces its structure, that is corrected in the same way.", "caveats": ["In a magnetic alloy or element, HSEsol has several states of the d orbitals, and one of lower symmetry may lie below this one. In our tests in HSE06 one did in four of eight such metals, by 0.04 to 0.21 eV per atom. Opposed spins can themselves lower the symmetry and reach such a state, so the difference between the two orders may be off by as much.", "The hcp Co that was compared keeps the crystal's symmetry. In our tests in HSE06, a state of its d orbitals with lower symmetry lay up to 0.11 eV per atom below that, though still above fcc Co.", "HSEsol keeps HSE06's screening length, which HSE06's authors chose partly by its agreement with 13 solids' measured band gaps."]}, "notes": ["In a magnetic alloy or element, HSEsol has several states of the d orbitals, and one of lower symmetry may lie below this one. In our tests in HSE06 one did in four of eight such metals, by 0.04 to 0.21 eV per atom. Opposed spins can themselves lower the symmetry and reach such a state, so the difference between the two orders may be off by as much.", "HSEsol began from r²SCAN's result, and ran on a coarser k-mesh. Its energy is corrected to the usual mesh by the change that r²SCAN shows between the two, which in a metal leaves it uncertain by 5 to 20 meV per atom.", "The hcp Co that was compared keeps the crystal's symmetry. In our tests in HSE06, a state of its d orbitals with lower symmetry lay up to 0.11 eV per atom below that, though still above fcc Co."], "structure": {"cell": {"a": 5.677}, "sites": [["Co", "8c", 0.25, 0.25, 0.25], ["Ti", "4a", 0, 0, 0], ["Si", "4b", 0.5, 0.5, 0.5]], "relaxed_in": "HSEsol", "starting_structure": "a calculated one from the Materials Project", "before_relaxation": {"space_group": "Fm-3m", "cell": {"a": 5.716}, "sites": [["Co", "8c", 0.25, 0.25, 0.25], ["Ti", "4a", 0, 0, 0], ["Si", "4b", 0.5, 0.5, 0.5]]}}, "values": {"volume_Å3_per_atom": 11.43, "density_g_per_cm3": 7.04, "formation_energy_eV_per_atom": -0.76, "band_gap_eV": 0.0, "magnetic_order": "ferromagnetic", "net_spin_moment_μB_per_formula_unit": 2.0, "largest_atomic_spin_moment_μB": 1.35}, "notes_on_the_results": {"notes": ["Relaxed Co₂TiSi: space group Fm-3m, 4 atoms in the primitive cell, 11.43 Å³ per atom, 7.04 g/cm³", "Neighbours: Co has 4 Ti at 2.46 Å, 4 Si at 2.46 Å and 6 Co at 2.84 Å. Ti has 8 Co at 2.46 Å and 6 Si at 2.84 Å. Si has 8 Co at 2.46 Å and 6 Ti at 2.84 Å.", "Formation energy: −0.760 eV per atom, from ferromagnetic fcc Co (space group Fm-3m; HSEsol puts this form 172 meV per atom lower than hcp Co), ω-Ti (space group P6/mmm, ferrimagnetic in the lowest state that our search found in HSEsol, unlike the real metal; HSEsol puts this form 27 meV per atom lower than hcp Ti) and Si (space group Fd-3m).", "Magnetism: ferromagnetic, with a net moment of 2.00 μB per formula unit (μ₀M = 0.510 T). The moments within atomic spheres, whose radii are about 0.4 of each atom's shortest bond and so grow with it, are Co 1.35, Ti −0.31 μB. The opposed moments on Ti are too small to count in the order's name, and over 0.5 μB they would make it ferrimagnetic. r²SCAN searched the magnetic orders from eight collinear starts, and its best with opposed spins was then relaxed in HSEsol too. In HSEsol that lies 163 meV per Co above parallel spins, give or take 40 on these k-meshes. In r²SCAN itself, the best order with opposed spins lies 144 meV per Co above parallel spins.", "r²SCAN had relaxed the crystal to 11.66 Å³ per atom.", "Band gap (HSEsol): none, so it is a metal."]}, "run_times": {"this_calculation": ["r²SCAN single point, 17 runs: from 3 s (4 atoms, 9×9×9 k-mesh, light settings) to 26 s (8 atoms, 864 k-points, spin-polarised) on 4 vCPUs, summing to 3.5 min.", "r²SCAN relaxation (4 atoms, 9×9×9 k-mesh, spin-polarised, 4 steps): 7 s on 4 vCPUs (AMD EPYC).", "r²SCAN relaxation, 4 runs (spin-polarised): from 6 s (4 atoms, 17×17×17 k-mesh, 4 steps) to 10 s (8 atoms, 864 k-points, 5 steps) on 16 vCPUs, summing to 31 s.", "r²SCAN single point (4 atoms, 9×9×9 k-mesh, spin-polarised, light settings): 6 s on 4 vCPUs (AMD EPYC).", "HSEsol single point, 6 runs (spin-polarised): from 29 s (4 atoms, 8×8×8 k-mesh) to 2.3 min (8 atoms, 256 k-points) on 16 vCPUs (AMD EPYC), summing to 6.3 min.", "HSEsol relaxation, 2 runs (spin-polarised): 1.7 min (4 atoms, 8×8×8 k-mesh, 4 steps) and 7.7 min (8 atoms, 256 k-points, 5 steps) on 16 vCPUs.", "Together these used 4.6 vCPU-hours."]}}